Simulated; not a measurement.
{"material": "TiN(001) on NbN(001) (rock salt structure)", "family": "metal films on conducting carbides and nitrides", "design": {"metal": "TiN(001)", "substrate": "NbN(001)"}, "interface": "TiN(001) on NbN(001) (rock salt structure)", "metal_structure": "rock salt", "model": "A clean film on a clean face, at 0 K. It is strained to a common cell with at least six of its atoms to a layer, and never to a smaller one or a multiple of that, even where the two lattices match, so it usually meets the face at many different sites. The work of adhesion is the work to part them, or twice the metal's surface energy if that is less. The contact angle follows from it by the Young–Dupré equation.", "method": "r²SCAN+rVV10 with PAW at 450 eV, in the DFT code. The learned potential PET-MAD searched for the face's reconstruction and the film's placing, and DFT relaxed the lowest that it found, with the ceramic's lower half held and the film's outer layers rigid. There is no dipole correction. Each material's crystal and surface energy, and an insulator's band edges, were calculated once beforehand, and aren't among this design's timed runs.", "check_against_measurements": {"summary": "The work of adhesion was compared with published wetting, mostly read at second hand (Samsonov 1980, Xiao 1996, Nicholas 1998, Frage 2002, and others). Nearly all is of liquid drops, whose works were divided by 0.78, the median ratio of the liquids' measured tensions to the calculated surface energies. Only six pairs on these crystals were scored, too few for a verdict. Changes between Ag, Cu, Co and Ni on TiN were 0.89 J/m² off, against 1.68 for predicting none. The one change of substrate was 2.7 J/m² off, against a single doubtful angle for Co on ZrN, so the least change is supported only for a change of metal. On TiN and TiC, Ag, Cu, Co and Sn came out 0.5 to 1.2 J/m² too high. Pairs that reacted in the laboratory or were disputed were left out, though some are allowed here, such as Co on TiC. The angle was not scored, and the height is unchecked. Those six are all on the rock salt structure. Two that were found later, Cu on Mo₂C and Ag on Ti₂SnC, were missed by 0.1 and 0.2 J/m². The second was calculated to wet fully, so its value is just twice silver's surface energy. The other structures are unchecked, as are films of Sb, Bi and compounds.", "properties": {"work of adhesion": {"bar": "missed, with an error in a change of 1.30 J/m² where at most 0.45 was allowed, on 4 independent changes where 8 were needed", "least_change_taken_as_resolved": "1.5 J/m²"}}}, "warnings": ["The film is perfectly ordered, and none of its elements is let gather at a face. Its contact angle is only formal."], "work_of_adhesion_J_per_m2": 1.29, "work_to_part_J_per_m2": 1.29, "work_to_part_before_sides_relax_J_per_m2": 1.96, "work_to_part_by_PET_MAD_J_per_m2": 0.39, "given_back_as_sides_relax_J_per_m2": {"film": 0.32, "ceramic": 0.35}, "contact_angle_degrees": 106, "metal_surface_energy_J_per_m2": 1.78, "ceramic_surface_energy_mean_of_both_faces_J_per_m2": 1.52, "first_layer_above_highest_ceramic_atom_angstrom": 2.28, "first_layer_to_nearest_ceramic_atom": {"N–N": {"least_angstrom": 2.78, "mean_angstrom": 2.85, "film_atoms": 9, "film_atoms_near_the_least": 9, "near_means_within_angstrom": 0.35}, "N–Nb": {"least_angstrom": 2.44, "mean_angstrom": 2.94, "film_atoms": 9, "film_atoms_near_the_least": 4, "near_means_within_angstrom": 0.35}, "Ti–N": {"least_angstrom": 2.06, "mean_angstrom": 2.82, "film_atoms": 9, "film_atoms_near_the_least": 1, "near_means_within_angstrom": 0.35}, "Ti–Nb": {"least_angstrom": 2.93, "mean_angstrom": 3.05, "film_atoms": 9, "film_atoms_near_the_least": 9, "near_means_within_angstrom": 0.35}}, "in_the_top_angstrom_of_a_cell_of_the_bare_face": "1 N and 1 Nb", "area_angstrom2": 77.5, "film_principal_strains": [-0.0175, -0.0175], "angle_as_laid_between_film_shortest_in_plane_bond_and_face_shortest_repeat_degrees": 0.0, "k_mesh": [3, 3, 1], "structure_relaxed_by_PET_MAD": {"cell_angstrom": [[6.227, 6.227, 0.0], [-6.227, 6.227, 0.0], [0.0, 0.0, 27.03]], "elements": ["N", "N", "N", "N", "N", "N", "N", "N", "Nb", "Nb", "Nb", "Nb", "Nb", "Nb", "Nb", "Nb", "N", "N", "N", "N", "N", "N", "N", "N", "Nb", "Nb", "Nb", "Nb", "Nb", "Nb", "Nb", "Nb", "N", "N", "N", "N", "N", "N", "N", "N", "Nb", "Nb", "Nb", "Nb", "Nb", "Nb", "Nb", "Nb", "N", "N", "N", "N", "N", "N", "N", "N", "Nb", "Nb", "Nb", "Nb", "Nb", "Nb", "Nb", "Nb", "Ti", "Ti", "Ti", "Ti", "Ti", "Ti", "Ti", "Ti", "Ti", "N", "N", "N", "N", "N", "N", "N", "N", "N", "Ti", "Ti", "Ti", "Ti", "Ti", "Ti", "Ti", "Ti", "Ti", "N", "N", "N", "N", "N", "N", "N", "N", "N", "Ti", "Ti", "Ti", "Ti", "Ti", "Ti", "Ti", "Ti", "Ti", "N", "N", "N", "N", "N", "N", "N", "N", "N", "Ti", "Ti", "Ti", "Ti", "Ti", "Ti", "Ti", "Ti", "Ti", "N", "N", "N", "N", "N", "N", "N", "N", "N"], "positions_angstrom": [[-1.573, 4.677, 5.5], [-1.573, 7.791, 5.5], [1.54, 1.564, 5.5], [1.54, 4.677, 5.5], [1.54, 7.791, 5.5], [1.54, 10.904, 5.5], [4.653, 4.677, 5.5], [4.653, 7.791, 5.5], [3.095, 9.346, 5.794], [-3.132, 6.233, 5.794], [6.209, 6.233, 5.794], [-0.018, 3.12, 5.794], [-0.018, 6.233, 5.794], [-0.018, 9.346, 5.794], [3.095, 3.12, 5.794], [3.095, 6.233, 5.794], [-3.113, 3.114, 7.846], [-3.113, 6.227, 7.846], [-0.0, 0.0, 7.846], [-0.0, 3.114, 7.846], [-0.0, 6.227, 7.846], [0.0, 9.34, 7.846], [3.114, 3.114, 7.846], [3.113, 6.227, 7.846], [-1.557, 4.67, 7.847], [-1.557, 7.784, 7.847], [1.557, 1.557, 7.847], [1.557, 4.67, 7.847], [1.557, 7.784, 7.847], [-4.67, 4.67, 7.847], [4.67, 4.67, 7.847], [-1.557, 1.557, 7.847], [-1.639, 4.629, 10.026], [-1.477, 7.859, 10.029], [1.424, 1.469, 10.068], [1.659, 4.767, 10.027], [1.505, 7.704, 10.028], [-4.632, 4.791, 10.056], [4.577, 4.549, 10.044], [-1.492, 1.692, 10.062], [-3.213, 3.076, 10.22], [-3.071, 6.332, 10.236], [-0.151, -0.059, 10.178], [0.087, 3.212, 10.209], [-0.054, 6.167, 10.318], [0.089, 9.417, 10.236], [3.011, 3.02, 10.21], [3.232, 6.304, 10.221], [-3.103, 3.106, 12.398], [-3.142, 6.207, 12.431], [-6.222, 6.225, 12.273], [-0.021, 3.083, 12.377], [0.007, 6.208, 12.673], [-0.019, 9.339, 12.43], [-3.092, 9.347, 12.383], [3.101, 6.203, 12.391], [-1.546, 4.712, 12.175], [-1.558, 7.726, 12.175], [-4.59, 7.843, 12.249], [1.513, 4.648, 12.175], [1.524, 7.786, 12.168], [-4.629, 4.573, 12.223], [-1.58, 10.869, 12.207], [-1.642, 1.561, 12.241], [0.043, 18.59, 14.898], [2.13, 16.503, 15.27], [-2.033, 20.668, 15.291], [-2.036, 16.499, 15.273], [0.043, 14.44, 15.227], [-4.092, 18.584, 15.214], [2.128, 20.663, 15.287], [4.186, 18.583, 15.236], [0.043, 22.723, 15.22], [2.109, 18.583, 15.162], [4.208, 16.522, 15.052], [0.048, 20.65, 15.158], [0.047, 16.522, 15.152], [2.108, 14.422, 15.01], [-2.018, 18.584, 15.153], [-2.018, 14.419, 15.011], [0.046, 12.357, 15.185], [-4.118, 16.52, 15.048], [0.045, 20.645, 17.283], [2.104, 18.582, 17.283], [4.198, 16.511, 17.273], [-2.015, 18.582, 17.277], [0.044, 16.523, 17.276], [2.115, 14.429, 17.265], [-4.11, 16.513, 17.268], [-2.027, 14.43, 17.268], [0.047, 12.356, 17.283], [0.046, 18.584, 17.232], [2.12, 16.507, 17.281], [-2.03, 20.657, 17.291], [-2.029, 16.508, 17.283], [0.046, 14.433, 17.264], [-4.102, 18.584, 17.26], [2.121, 20.657, 17.289], [4.197, 18.584, 17.268], [0.046, 22.733, 17.263], [0.048, 18.585, 19.418], [2.123, 16.509, 19.418], [-2.028, 20.66, 19.418], [-2.028, 16.509, 19.418], [0.048, 14.434, 19.418], [-4.104, 18.585, 19.418], [2.123, 20.66, 19.418], [4.199, 18.585, 19.418], [0.048, 22.736, 19.418], [2.123, 18.585, 19.418], [4.199, 16.509, 19.418], [0.048, 20.66, 19.418], [0.048, 16.509, 19.418], [2.123, 14.434, 19.418], [-2.028, 18.585, 19.418], [-2.028, 14.434, 19.418], [0.048, 12.358, 19.418], [-4.104, 16.509, 19.418], [0.048, 20.66, 21.53], [2.123, 18.585, 21.53], [4.199, 16.509, 21.53], [-2.028, 18.585, 21.53], [0.048, 16.509, 21.53], [2.123, 14.434, 21.53], [-4.104, 16.509, 21.53], [-2.028, 14.434, 21.53], [0.048, 12.358, 21.53], [0.048, 18.585, 21.53], [2.123, 16.509, 21.53], [-2.028, 20.66, 21.53], [-2.028, 16.509, 21.53], [0.048, 14.434, 21.53], [-4.104, 18.585, 21.53], [2.123, 20.66, 21.53], [4.199, 18.585, 21.53], [0.048, 22.736, 21.53]]}, "structure_relaxed_by_DFT": {"cell_angstrom": [[6.227, 6.227, 0.0], [-6.227, 6.227, 0.0], [0.0, 0.0, 27.03]], "elements": ["N", "N", "N", "N", "N", "N", "N", "N", "Nb", "Nb", "Nb", "Nb", "Nb", "Nb", "Nb", "Nb", "N", "N", "N", "N", "N", "N", "N", "N", "Nb", "Nb", "Nb", "Nb", "Nb", "Nb", "Nb", "Nb", "N", "N", "N", "N", "N", "N", "N", "N", "Nb", "Nb", "Nb", "Nb", "Nb", "Nb", "Nb", "Nb", "N", "N", "N", "N", "N", "N", "N", "N", "Nb", "Nb", "Nb", "Nb", "Nb", "Nb", "Nb", "Nb", "Ti", "Ti", "Ti", "Ti", "Ti", "Ti", "Ti", "Ti", "Ti", "N", "N", "N", "N", "N", "N", "N", "N", "N", "Ti", "Ti", "Ti", "Ti", "Ti", "Ti", "Ti", "Ti", "Ti", "N", "N", "N", "N", "N", "N", "N", "N", "N", "Ti", "Ti", "Ti", "Ti", "Ti", "Ti", "Ti", "Ti", "Ti", "N", "N", "N", "N", "N", "N", "N", "N", "N", "Ti", "Ti", "Ti", "Ti", "Ti", "Ti", "Ti", "Ti", "Ti", "N", "N", "N", "N", "N", "N", "N", "N", "N"], "positions_angstrom": [[-1.573, 4.677, 5.5], [-1.573, 7.791, 5.5], [1.54, 1.564, 5.5], [1.54, 4.677, 5.5], [1.54, 7.791, 5.5], [1.54, 10.904, 5.5], [4.653, 4.677, 5.5], [4.653, 7.791, 5.5], [3.095, 9.346, 5.794], [-3.132, 6.233, 5.794], [6.209, 6.233, 5.794], [-0.018, 3.12, 5.794], [-0.018, 6.233, 5.794], [-0.018, 9.346, 5.794], [3.095, 3.12, 5.794], [3.095, 6.233, 5.794], [-3.113, 3.114, 7.846], [-3.113, 6.227, 7.846], [0.0, 0.0, 7.846], [0.0, 3.114, 7.846], [0.0, 6.227, 7.846], [0.0, 9.34, 7.846], [3.114, 3.114, 7.846], [3.113, 6.227, 7.846], [-1.557, 4.67, 7.847], [-1.557, 7.784, 7.847], [1.557, 1.557, 7.847], [1.557, 4.67, 7.847], [1.557, 7.784, 7.847], [-4.67, 4.67, 7.847], [4.67, 4.67, 7.847], [-1.557, 1.557, 7.847], [-1.562, 4.569, 10.011], [-1.586, 7.887, 10.014], [1.496, 1.404, 10.053], [1.594, 4.819, 10.009], [1.603, 7.656, 10.013], [-4.738, 4.816, 10.045], [4.661, 4.512, 10.098], [-1.558, 1.725, 10.093], [-3.279, 3.15, 10.113], [-3.064, 6.221, 10.193], [-0.212, 0.004, 10.172], [0.142, 3.12, 10.145], [-0.087, 6.235, 10.178], [0.123, 9.333, 10.181], [2.93, 3.085, 10.12], [3.31, 6.238, 10.183], [-3.085, 3.094, 12.224], [-3.178, 6.224, 12.455], [-6.21, 6.225, 12.179], [-0.042, 3.097, 12.306], [0.022, 6.212, 12.6], [-0.044, 9.366, 12.397], [-3.08, 9.341, 12.236], [3.025, 6.225, 12.286], [-1.548, 4.769, 12.141], [-1.525, 7.679, 12.148], [-4.58, 7.88, 12.237], [1.495, 4.668, 12.125], [1.458, 7.793, 12.136], [-4.589, 4.569, 12.214], [-1.646, 10.855, 12.302], [-1.65, 1.563, 12.318], [0.108, 18.611, 14.662], [2.197, 16.533, 14.963], [-1.97, 20.697, 14.983], [-1.96, 16.517, 14.972], [0.11, 14.456, 14.902], [-4.021, 18.61, 14.857], [2.21, 20.679, 14.97], [4.274, 18.61, 14.923], [0.109, 22.749, 14.849], [2.187, 18.61, 14.958], [4.271, 16.553, 14.732], [0.114, 20.675, 14.954], [0.114, 16.538, 14.949], [2.173, 14.454, 14.749], [-1.953, 18.61, 14.952], [-1.947, 14.436, 14.702], [0.126, 12.38, 14.971], [-4.046, 16.537, 14.763], [0.116, 20.665, 17.009], [2.164, 18.606, 17.02], [4.278, 16.543, 17.0], [-1.945, 18.605, 17.008], [0.114, 16.553, 17.013], [2.177, 14.446, 17.006], [-4.052, 16.543, 16.999], [-1.952, 14.447, 17.002], [0.124, 12.374, 17.008], [0.111, 18.608, 17.002], [2.19, 16.532, 17.005], [-1.963, 20.682, 17.015], [-1.964, 16.532, 17.01], [0.114, 14.458, 16.981], [-4.031, 18.607, 16.973], [2.189, 20.683, 17.009], [4.264, 18.607, 16.991], [0.114, 22.754, 16.97], [0.111, 18.607, 19.147], [2.187, 16.531, 19.147], [-1.965, 20.683, 19.147], [-1.965, 16.531, 19.147], [0.111, 14.456, 19.147], [-4.04, 18.607, 19.147], [2.187, 20.683, 19.147], [4.262, 18.607, 19.147], [0.111, 22.758, 19.147], [2.187, 18.607, 19.147], [4.262, 16.531, 19.147], [0.111, 20.683, 19.147], [0.111, 16.531, 19.147], [2.187, 14.456, 19.147], [-1.965, 18.607, 19.147], [-1.965, 14.456, 19.147], [0.111, 12.38, 19.147], [-4.04, 16.531, 19.147], [0.111, 20.682, 21.259], [2.187, 18.607, 21.259], [4.262, 16.531, 21.259], [-1.965, 18.607, 21.259], [0.111, 16.531, 21.259], [2.187, 14.456, 21.259], [-4.04, 16.531, 21.259], [-1.965, 14.456, 21.259], [0.111, 12.38, 21.259], [0.111, 18.607, 21.259], [2.187, 16.531, 21.259], [-1.965, 20.683, 21.259], [-1.965, 16.531, 21.259], [0.111, 14.456, 21.259], [-4.04, 18.607, 21.259], [2.187, 20.683, 21.259], [4.262, 18.607, 21.259], [0.111, 22.758, 21.259]]}, "run_times": ["search of a film's placings with PET-MAD (136 atoms): 74 s on 16 vCPUs (AMD EPYC).", "r²SCAN+rVV10 relaxation of a slab, 5 runs (64 to 136 atoms): 49 to 867 s each on 16 vCPUs (AMD EPYC, Intel Xeon)."]}